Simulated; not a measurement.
{"material": "an amorphous solid of 0.2% H, 33.2% N, 66.6% Si by atoms, at 2.9 g/cm³", "nominal_atomic_percent": {"H": 0.2, "N": 33.2, "Si": 66.6}, "how_its_cells_were_made": "Learned potentials (NEPs) cooled 6 melts of about 102 atoms (starting temperature 3100 to 3400 K) at 5.5 to 24 K/ps, at the stated density. Of several coolings of each, the amorphous one of lowest energy was annealed by the learned potential PET-MAD. The amorphous ones were 6 from NEP89. VASP, in r²SCAN+rVV10 without spin, then relaxed each glass's atoms at 0 K. Springs hindered gas molecules from forming while it was hot. The density is an input. So fast a quench leaves far more dangling bonds than a real film has, and the composition may really crystallise or unmix.", "cell": "Number 4 of 6. One cell's values scatter about the glass's.", "atoms_in_the_cell": {"N": 34, "Si": 68}, "structure": {"method": "A learned potential's quench, last relaxed in r²SCAN+rVV10 by our DFT code.", "cubic_cell_side_angstrom": 11.096, "positions_angstrom": {"N": [[8.86, 2.6, 0.5], [6.99, 9.48, 8.79], [0.67, 5.38, 7.87], [1.17, 9.58, 10.39], [7.75, 6.51, 4.92], [9.8, 6.56, 9.25], [10.68, 6.61, 5.42], [10.18, 8.1, 0.47], [10.4, 3.05, 5.3], [1.25, 6.75, 3.07], [8.54, 10.67, 6.92], [8.76, 7.88, 7.11], [9.69, 6.9, 2.8], [9.85, 3.66, 9.24], [2.39, 6.5, 6.02], [7.54, 3.78, 5.08], [6.38, 2.77, 2.02], [10.98, 4.42, 2.99], [0.18, 1.73, 7.77], [1.2, 6.8, 10.46], [9.12, 5.07, 6.96], [8.99, 0.87, 9.4], [5.0, 6.94, 5.3], [3.95, 6.88, 2.55], [10.17, 10.88, 0.6], [5.84, 5.16, 3.28], [9.06, 2.12, 3.11], [9.72, 9.4, 9.22], [10.15, 5.19, 0.49], [8.3, 4.64, 2.53], [2.88, 8.6, 4.42], [6.41, 1.58, 6.37], [8.72, 2.32, 7.12], [0.47, 8.14, 7.54]], "Si": [[2.56, 2.9, 5.83], [10.95, 7.38, 3.86], [5.4, 10.46, 8.51], [10.12, 5.1, 8.35], [6.48, 9.0, 10.53], [10.62, 6.64, 10.79], [1.44, 0.63, 8.28], [1.76, 0.2, 10.47], [0.89, 2.24, 0.23], [10.04, 8.0, 8.33], [4.52, 5.97, 3.95], [8.55, 9.32, 5.76], [4.19, 2.99, 9.17], [2.13, 9.88, 1.86], [3.25, 2.02, 2.25], [6.07, 1.11, 2.56], [3.61, 9.09, 7.63], [8.09, 3.01, 2.0], [6.54, 7.83, 5.27], [5.49, 4.28, 7.73], [10.42, 9.63, 4.13], [2.26, 8.21, 10.43], [0.86, 10.86, 5.35], [8.15, 0.83, 3.82], [3.58, 7.11, 8.82], [4.81, 11.07, 4.27], [2.55, 7.85, 2.9], [5.46, 4.27, 1.81], [2.71, 5.03, 5.1], [6.11, 9.19, 3.5], [3.56, 7.78, 5.77], [10.13, 3.56, 10.93], [4.22, 9.23, 0.21], [5.51, 1.13, 10.2], [8.56, 10.48, 8.61], [7.4, 5.09, 3.95], [6.64, 3.14, 9.49], [7.09, 7.1, 0.66], [0.83, 6.65, 6.67], [6.96, 7.96, 7.67], [8.95, 3.61, 6.07], [4.21, 2.29, 4.35], [3.41, 1.58, 7.51], [6.31, 5.09, 10.87], [6.02, 3.13, 5.7], [10.56, 2.87, 3.61], [0.0, 10.72, 2.13], [10.58, 9.52, 10.72], [1.83, 5.66, 9.21], [2.46, 3.79, 10.47], [3.14, 4.21, 1.55], [5.18, 0.38, 6.52], [9.07, 6.48, 6.0], [1.51, 5.03, 3.11], [2.68, 10.29, 4.07], [3.74, 0.39, 0.58], [9.75, 2.11, 8.44], [9.81, 5.33, 2.18], [0.46, 1.99, 6.05], [6.98, 10.93, 0.74], [5.19, 7.9, 1.84], [8.89, 0.89, 0.06], [8.09, 9.93, 2.63], [1.01, 1.62, 2.53], [5.73, 6.29, 8.92], [8.02, 1.05, 6.2], [8.96, 7.99, 1.7], [1.36, 9.64, 7.27]]}}, "density": {"method": "It's an input.", "g_per_cm3": 2.9}, "pressure": {"method": "The static pressure at that density, in r²SCAN+rVV10 by our DFT code.", "known_error": "It was within 1.5 GPa of VASP's in 19 films. It depends on the quench, and isn't a prediction of a deposited film's stress.", "gpa": 5.9}, "thermal_conductivity": {"method": "Calculated by the harmonic theory of Allen and Feldman, in r²SCAN+rVV10 without spin, by our plane-wave PAW DFT code. That relaxed the cell's atoms again at its volume, to 0.003 eV/Å, and found its force constants by perturbation theory, at 500 eV and the k-point (¼, ¼, ¼). They were interpolated to 4×4×4 wavevectors. The long-ranged forces of the Born charges are left out in this cell, where the filled and empty levels at that k-point, which may be a defect's, lie within 0.5 eV, and the levels there are smeared by 0.05 eV. A mode's diffusivity sums its couplings to the others by the heat flux, and we gave that sum's delta function a Gaussian's standard deviation of 1.4 meV, which is four spacings of the lower half of the modes. The modes have Bose–Einstein statistics, and the structure is frozen at every temperature. Anharmonicity, the long free paths of sound waves, any electrons' heat and a film's interfaces are left out.", "known_error": "It failed its check, and can read far too low. For 17 films of silicon nitride, silicon and carbon at room temperature, it gave a median 0.7 of the measured value, and 0.4 to 1.0 for eight in ten. It told them apart no better than one constant does. Hydrogenated silicon came out at a third of the measured value, and a bulk diamond-like carbon at under a tenth. Three carbon films read 0.8 to 1.5 at room temperature, and 0.4 to 0.9 at 100 K.", "cautions": ["Some of these results are doubtful; see the notes after them."], "at_300_k_w_per_m_k": 1.02, "along_x_y_and_z_at_300_k_w_per_m_k": [0.963, 1.09, 1.0], "by_temperature_w_per_m_k": {"100 K": 0.469, "150 K": 0.699, "200 K": 0.852, "250 K": 0.952, "300 K": 1.02, "400 K": 1.1, "500 K": 1.15, "600 K": 1.17}, "notes_on_the_results": {"cautions": ["In this cell, halving or doubling the Gaussian changes the value at 100 K by 16%."]}}, "run_times": ["r²SCAN+rVV10 relaxation, perturbation theory and Allen–Feldman sums in our DFT code (102 atoms): 616 s on 16 vCPUs (AMD EPYC)."]}